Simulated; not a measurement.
{"formula": "LiTiPdGa", "space_group": "F-43m", "property": "refractive index and optical absorption", "method": {"name": "r²SCAN by independent particles, moved to HSE06's gap, without excitons, local fields, phonons or spin–orbit coupling", "program": "dft", "known_error": "In our tests on 54 crystals with direct gaps over 1.2 eV, it missed the refractive index measured below the gap by 3% on average, while Abbe numbers were about a quarter too high, and absorption near the edge was often only half the measured."}, "notes": ["The onsets share the error of HSE06's gap. In our tests on nine compounds of Pd, Pt or Ir without moments, none an oxide, fluoride or chloride, HSE06 missed the measured gap by 0.3 eV on average, either way.", "Coordinates of k are in the reciprocal axes of the conventional cell.", "The remaining notes are on the crystal's structure and ground state.", "In an intermetallic compound, boride, carbide or silicide of a transition metal, the gap in r²SCAN can be too wide as well as too narrow."], "caution": "Some of these results are doubtful; see the notes after them.", "structure": {"cell": {"a": 6.092}, "sites": [["Li", "4a", 0, 0, 0], ["Ti", "4c", 0.25, 0.25, 0.25], ["Pd", "4b", 0.5, 0.5, 0.5], ["Ga", "4d", 0.75, 0.75, 0.75]], "relaxed_in": "r²SCAN", "starting_structure": "a calculated one from the Open Quantum Materials Database"}, "values": {"refractive_index_at_long_wavelengths": 4.5, "electronic_permittivity": 20.2, "refractive_index_at_589_nm": 5.0, "abbe_number": null, "onset_of_direct_absorption_at_1_per_μm_eV": 1.67, "onset_above_band_gap_eV": 0.54, "onset_of_direct_absorption_at_10_per_μm_eV": 1.69, "direct_absorption_at_589_nm_per_μm": 95, "efficiency_of_an_ideal_solar_cell_0.5_μm_thick_by_direct_absorption_percent": 17.7}, "ground_state": {"method": "r²SCAN", "program": "dft", "energy_above_hull_meV_per_atom": 0, "magnetic_order": "none"}, "notes_on_the_results": {"notes": ["Every transition is moved up by 0.31 eV, which makes the least direct gap 1.67 eV, as in HSE06. The band gap in HSE06 is 1.13 eV, and without phonons nothing is absorbed between the two.", "The transition across r²SCAN's least direct gap, at a point near k = (0.33, 0.33, 0), is weak: its Kane energy 2|p|²/m is 0.88 eV, as a mean over polarisations. The first transition at that point whose mean Kane energy is 1 eV or more lies 2.35 eV higher. But absorption is strong just above that gap, so the transition across the least direct gap doesn't describe the edge.", "Up to 9 eV, the mean ε₂, smoothed by 0.1 eV, has peaks of 45 at 2.1 eV, 18 at 4.1 eV, 13 at 6.1 eV and 5.1 at 8.7 eV.", "Light of 589 nm lies above the direct gap, so the index there is the real part of a complex one, which we haven't tested and which can change fast with the wavelength. The index doesn't rise from 656 nm to 486, where it is 6.81 and 2.82, so it has no Abbe number.", "Sunlight (AM1.5G) offers 43.2 mA/cm² above the band gap of 1.13 eV, of which a film 500 nm thick on a mirror, with no reflection at its front, absorbs 23.4 by direct transitions. With only the radiative loss of a perfect absorber with that gap, a film's efficiency would be 17.7%. With so indirect a gap a real film also absorbs with a phonon's help, as silicon does, and could be far more efficient."]}, "run_times": {"this_property": ["HSE06 single point with band energies (4 atoms, 7×7×7 k-mesh, bands at 5 k-points): 19 s on 16 vCPUs (Intel Xeon).", "r²SCAN single point with independent-particle optics (4 atoms, 8×8×8 k-mesh, 46 bands, k·p interpolation between the k-points): 24 s on 4 vCPUs (Intel Xeon).", "r²SCAN single point with independent-particle optics (4 atoms, 8×8×8 k-mesh, 1 k-point for the optics, 16 empty bands): 12 s on 4 vCPUs (Intel Xeon).", "Together these used 7.5 vCPU-minutes."]}}